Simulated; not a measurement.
{"formula": "Hf3Ga2Al2", "space_group": "Immm", "property": "electric field gradients and quadrupole couplings", "method": {"name": "r²SCAN", "program": "dft", "known_error": "In our tests on 74 crystals, 83 quadrupole couplings of various elements lay typically 10% from the measured ones, and within 25% four times in five, though small ones can be far off."}, "notes": ["The gradients are for atoms at rest. Vzz is the tensor's principal value of largest size. A coupling is the size of eQVzz/h, for the isotope's tabulated quadrupole moment Q (Stone, IAEA, INDC(NDS)-0833, 2021). A site's number counts its element's sites in the structure's order.", "Spin–orbit coupling is left out, which can move the gradients at and beside Hf. In our tests it moved some heavy elements' by next to nothing, and Bi's in Bi₂Se₃ by over half."], "caution": "Some of these results are doubtful; see the notes after them.", "values": {"sites": {"Hf1": {"Vzz_1e21_V_per_m2": -19.6, "asymmetry": 0.34, "isotope": "177Hf", "quadrupole_coupling_size_MHz": 1594, "highest_NQR_line_MHz": 338}, "Hf2": {"Vzz_1e21_V_per_m2": -21.2, "asymmetry": 0.13, "isotope": "177Hf", "quadrupole_coupling_size_MHz": 1728, "highest_NQR_line_MHz": 370}, "Ga": {"Vzz_1e21_V_per_m2": 4.93, "asymmetry": 0.23, "isotope": "69Ga", "quadrupole_coupling_size_MHz": 20.4, "highest_NQR_line_MHz": 10.3}, "Al": {"Vzz_1e21_V_per_m2": 1.4, "asymmetry": 0.36, "Vzz_axis": "along a", "isotope": "27Al", "quadrupole_coupling_size_MHz": 4.95, "highest_NQR_line_MHz": 1.45}}}, "structure": {"cell": {"a": 3.252, "b": 4.256, "c": 18.103}, "sites": [["Hf", "2a", 0, 0, 0], ["Hf", "4j", 0.5, 0, 0.3011], ["Ga", "4i", 0, 0, 0.4328], ["Al", "4j", 0.5, 0, 0.143]], "relaxed_in": "r²SCAN", "starting_structure": "a calculated one from the Alexandria database"}, "ground_state": {"method": "r²SCAN", "program": "dft", "energy_above_hull_meV_per_atom": 92, "magnetic_order": "none"}, "notes_on_the_results": {"notes": ["By Löwdin's projections, Al's p orbital along the axis of Vzz holds 0.75 electrons, and the two across it 0.78 each on average. These counts move charge from anions to cations, so they compare only between sites with like neighbours, and to about 0.03 electron. In our tests an imbalance of under 0.2 electron followed the gradient poorly.", "At Hf1, Hf2 and Ga, a coarser mesh of k-points may change the gradient by up to a quarter, or by 0.04 × 10²¹ V/m² where it is small."]}, "run_times": {"this_property": ["r²SCAN single point with electric field gradients, 2 runs (7 atoms): 15 s (1,620 k-points) and 30 s (3,125 k-points) on 16 vCPUs (AMD EPYC).", "r²SCAN single point (7 atoms, 675 k-points): 42 s on 4 vCPUs (Intel Xeon).", "Together these used 15 vCPU-minutes."]}}